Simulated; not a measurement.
{"property": "hyperfine couplings of a paramagnetic defect, as ESR and ENDOR would see them", "host": "monoclinic ZrO₂", "formula": "ZrO2", "defect": "Ca on a site of Zr next to Ti on a site of Zr", "symbol": "Ca_Zr–Ti_Zr", "charge": -1, "spin_S": "1/2", "method": "Every coupling is calculated by DFT, and not measured, in the plane-wave PAW program VASP 6.6.1 (a patched build), with the tensors as in Szász, Hornos, Marsman and Gali (Phys. Rev. B 88, 075202). Each is under its method's name: the screened hybrid HSE06; DD-PBE0, an unscreened hybrid with a share of 1/ε∞ = 0.206 of exact exchange (with ε∞ from r²SCAN in our DFT code); the meta-GGA r²SCAN; or the GGA PBEsol. With less exact exchange a trapped carrier tends to spread further. The cell has 144 sites, on r²SCAN's lattice from our DFT code, with the Γ point alone, a cutoff of 400 eV and the PAW files Ca_sv_GW, O, Ti_sv and Zr_sv_GW. The starting structure and the spin came from an earlier search over sites, shapes and spins, in r²SCAN and HSE06 in our DFT code. HSE06 relaxed it at that spin, aiming at forces under 0.05 eV/Å. Each method was then made self-consistent at that one structure and spin, from HSE06's orbitals. The contact term includes VASP's perturbative term for the core's polarisation at O and Ti, which VASP finds with a GGA's potential in every method. It leaves out the frozen core's polarisation at Ca and Zr. The calculation is scalar-relativistic, with no spin–orbit coupling, and so has no g shift and no orbital term. It has no vibrations either. Nuclear spins, moments and abundances are from EasySpin's table, after Stone (IAEA INDC(NDS)-0658 and 0650).", "lab_check": "For nuclei other than transition-metal guests' own, the method passed its check against 73 measured couplings of 45 centres: HSE06's median error in a coupling's size was 7%, with 65 within 30%. DD-PBE0's was 7%, r²SCAN's 10% and PBEsol's 19%. HSE06's median error in 16 measured quadrupole couplings' sizes was 8%, and 58 of 71 centres had the point group of their source's model. Signs weren't checked, and many of the measured values were read from abstracts or from others' tables. Another 8 measured centres have no finished calculation.", "known_error": "In tests in HSE06 on a few centres, the largest coupling of the atom with the most spin changed by up to 7% in a cell twice as large (5 centres, in SiC, AlN, Si₃N₄ and HfO₂), by up to 3% with a higher cutoff and finer grids (9 centres), and by under 1% when relaxed further (10). In the first two of those tests, weaker couplings changed by up to 11% and 6%. All of those were at the Γ point. For five more centres in smaller cells of InGaZnO₄, In₂O₃ and ZnO, three of them at a mean-value point, the higher cutoff and finer grids changed none by over 4%. In narrower gaps the spin reaches further, and the errors are larger: for Se⁺ in Si, in PBEsol, 512 sites on a mesh changed the nearest Si's coupling by about 20%, and a weaker one by over a factor of two. Each PAW file was tested on a few small radicals or free ions, against all-electron X2C in PySCF in the same functional, with the coupling's operator by our own code. Each isotope below has VASP's error in a for the worst test with s-like spin, and for the worst with pure p or d spin, whose a comes from polarisation alone, where there was such a test. Those errors are percentages of the all-electron HSE06 value, and a positive one lies on the side away from zero. With p or d spin, much of r²SCAN's and PBEsol's difference from HSE06 in a is this error in the core's treatment, so b and the atoms' spins compare the functionals more fairly. The field gradients weren't tested in that way. Quadrupole couplings of B, Zn, Ga, Ge and In may be somewhat off. Searching 61 defects again, with three times the random moves, found a lower state at 7 of their 183 stable charges (4%).", "definitions": "Couplings are for H = S·A·I, with the state's whole spin S, and include the sign of the isotope's magnetic moment. The isotropic part a is the contact term. The axial part b is half of the dipolar principal value of largest size, so an axial tensor has a + 2b along its axis and a − b across it. At g = 2, 28.0 MHz splits a line by 1 mT. Vzz is the electric field gradient's principal value of largest size, and η is |Vxx − Vyy|/|Vzz|. In the methods other than HSE06, b and Vzz are from the principal values whose axes lie nearest to HSE06's. An atom's spin is the net spin, in electrons, of all the space that is nearer to it than to any other atom, so a vacancy's is shared among its neighbours. The parts by angular momentum are those within its PAW sphere, which misses much of a diffuse orbital and can take in some of a neighbour's. Places are in Å from the defect's middle. They and the axes are in the Cartesian frame of the primitive cell below. A small v is a vacancy.", "notes": ["In the search this charge was never the lowest, at any Fermi level in the gap, so it would be seen only out of equilibrium, as after light or irradiation.", "A small a of Zr is rough, and wasn't used in finding the point group. The couplings were calculated with VASP's fine grid doubled. "], "structure_in_HSE06": {"in_words": "One Ca lies on a 7-fold site of Zr, with 7 O at 2.20 to 2.56 Å. One Ti lies on a 7-fold site of Zr, with 6 O at 1.84 to 2.15 Å. Those two atoms are 3.91 Å apart.", "atoms_as_element_x_y_z_spin": ["Ca -1.39 1.34 0.32 0.01", "Ti 1.39 -1.34 -0.32 -0.02", "O -0.21 -2.27 -0.41 0.01", "O 0.81 0.09 0.73 0.39", "O 0.67 -0.53 -1.96 0.01", "O 2.52 -2.72 -1.34 0.00", "O 2.14 -2.50 1.23 0.00", "O 2.98 -0.10 -1.05 0.00", "O -0.21 3.04 -0.47 0.00", "O -2.20 -0.16 -1.18 0.00", "O -0.62 2.13 2.32 0.00", "O -2.65 -0.21 1.59 0.00", "O -3.10 2.61 1.40 0.00", "O -2.66 2.55 -1.39 0.00", "O 2.74 0.07 1.73 0.58"]}, "spin_on_all_atoms_by_element": {"HSE06": {"Ca": 0.01, "O": 1.04, "Ti": -0.02, "Zr": -0.03}, "DD-PBE0": {"Ca": 0.01, "O": 1.04, "Ti": -0.02, "Zr": -0.02}, "r²SCAN": {"Ca": 0.01, "O": 1.04, "Ti": -0.02, "Zr": -0.03}, "PBEsol": {"Ca": 0.01, "O": 1.02, "Ti": -0.01, "Zr": -0.01}}, "isotopes": {"⁴³Ca": {"I": "7/2", "γ/2π_MHz/T": -2.869, "Q_barn": -0.0408, "natural_abundance_percent": 0.135, "tests_on_radicals": {"with s-like spin": {"all_electron_a_in_HSE06_MHz": -299, "VASP's_error_percent": {"HSE06": 2, "r²SCAN": 3, "PBEsol": 3}}, "VASP's_error_in_b_in_HSE06_percent": -3}}, "⁴⁷Ti": {"I": "5/2", "γ/2π_MHz/T": -2.404, "Q_barn": 0.302, "natural_abundance_percent": 7.44, "tests_on_radicals": {"with pure d spin": {"all_electron_a_in_HSE06_MHz": 54.8, "VASP's_error_percent": {"HSE06": 21, "r²SCAN": -7}}, "with s-like spin": {"all_electron_a_in_HSE06_MHz": -40.1, "VASP's_error_percent": {"HSE06": -18, "r²SCAN": 28, "PBEsol": -20}}, "VASP's_error_in_b_in_HSE06_percent": 6}}, "¹⁷O": {"I": "5/2", "γ/2π_MHz/T": -5.774, "Q_barn": -0.0256, "natural_abundance_percent": 0.038, "tests_on_radicals": {"with s-like spin": {"all_electron_a_in_HSE06_MHz": -275, "VASP's_error_percent": {"HSE06": 3, "r²SCAN": 15, "PBEsol": 6}}, "with pure p spin": {"all_electron_a_in_HSE06_MHz": -58.8, "VASP's_error_percent": {"HSE06": 5, "r²SCAN": 69, "PBEsol": 19}}, "VASP's_error_in_b_in_HSE06_percent": 2}}, "⁹¹Zr": {"I": "5/2", "γ/2π_MHz/T": -3.975, "Q_barn": -0.176, "natural_abundance_percent": 11.22, "tests_on_radicals": {"with pure d spin": {"all_electron_a_in_HSE06_MHz": 241, "VASP's_error_percent": {"HSE06": 16, "r²SCAN": 58}}, "with s-like spin": {"all_electron_a_in_HSE06_MHz": -255, "VASP's_error_percent": {"HSE06": -12, "r²SCAN": -9, "PBEsol": -10}}, "VASP's_error_in_b_in_HSE06_percent": 0}}}, "about_the_shells": "No symmetry was imposed on the runs. The approximate point group has those of the crystal's operations that keep the nearby atoms within 0.07 Å (0.2 Å in a flexible network, if its bonds match), and the main spins and their couplings within 15%, in HSE06 or on a mesh if one was run. Spins and tensors are averaged over it, since the supercell and its k-point often have less symmetry than the defect. Where they split like nuclei by more than that, the group found is too low. A shell is the nuclei of one element that lie about as far from the defect's middle and whose principal values match within about 5% of the largest, by symmetry or by chance. Its values are their mean, and its place, neighbours and axis are those of one of them. Only the defect's own atoms, those with the most spin and the most strongly coupled are given, and none that lies nearly as close to the defect's image in the next cell. The values are for one frozen structure, whose spin can be gathered on fewer atoms than ESR finds. A real centre that hops or tunnels between like distortions shows their average, and one on another of the host's sites may differ.", "approximate_point_group": "C1", "shells": [{"nucleus": "⁴³Ca", "count": 1, "role": "the defect's own", "place_Å": "-1.39 1.34 0.32", "from_the_nearest_atom_with_the_most_spin_Å": 4.54, "neighbours": "7 O at 2.20 to 2.56 Å", "spin_on_each_atom": {"HSE06": 0.006, "DD-PBE0": 0.006, "r²SCAN": 0.006, "PBEsol": 0.007}, "spin_in_its_sphere_in_HSE06": {"s": 0.001, "p": 0.001, "d": 0.001}, "isotropic_a_MHz": {"HSE06": -3.23, "DD-PBE0": -3.3, "r²SCAN": -3.55, "PBEsol": -3.25}, "axial_b_MHz": {"HSE06": -0.76, "DD-PBE0": -0.77, "r²SCAN": -0.83, "PBEsol": -0.82}, "principal_values_in_HSE06_MHz": [-4.74, -2.47, -2.47], "axis_of_b_in_HSE06": "0.82 -0.56 0.13", "quadrupole_coupling_eQVzz/h_MHz": {"HSE06": -4.67, "DD-PBE0": -4.67, "r²SCAN": -4.7, "PBEsol": -4.53}, "η_in_HSE06": 0.72}, {"nucleus": "⁴⁷Ti", "count": 1, "role": "the defect's own", "place_Å": "1.39 -1.34 -0.32", "from_the_nearest_atom_with_the_most_spin_Å": 2.83, "neighbours": "6 O at 1.84 to 2.15 Å", "spin_on_each_atom": {"HSE06": -0.023, "DD-PBE0": -0.021, "r²SCAN": -0.021, "PBEsol": -0.015}, "spin_in_its_sphere_in_HSE06": {"s": -0.001, "p": -0.002, "d": -0.022}, "isotropic_a_MHz": {"HSE06": 2.14, "DD-PBE0": 2.02, "r²SCAN": 3.08, "PBEsol": 1.64}, "core's_part_of_a_in_HSE06_MHz": -1.22, "axial_b_MHz": {"HSE06": -0.11, "DD-PBE0": -0.13, "r²SCAN": -0.15, "PBEsol": -0.22}, "principal_values_in_HSE06_MHz": [2.33, 2.15, 1.92], "quadrupole_coupling_eQVzz/h_MHz": {"HSE06": -18.2, "DD-PBE0": -18.2, "r²SCAN": -18.8, "PBEsol": -18.4}, "η_in_HSE06": 0.62}, {"nucleus": "¹⁷O", "count": 1, "role": "the one with the most spin in HSE06", "place_Å": "2.74 0.07 1.73", "neighbours": "3 Zr at 2.16 to 2.20 Å and 1 O at 2.17 Å", "spin_on_each_atom": {"HSE06": 0.585, "DD-PBE0": 0.574, "r²SCAN": 0.554, "PBEsol": 0.501}, "spin_in_its_sphere_in_HSE06": {"s": 0.012, "p": 0.498}, "isotropic_a_MHz": {"HSE06": -68.7, "DD-PBE0": -63.6, "r²SCAN": -96.3, "PBEsol": -45.0}, "core's_part_of_a_in_HSE06_MHz": 80.8, "axial_b_MHz": {"HSE06": -93.8, "DD-PBE0": -92.1, "r²SCAN": -89.2, "PBEsol": -78.2}, "principal_values_in_HSE06_MHz": [-256, 25.5, 24.7], "axis_of_b_in_HSE06": "0.77 0.23 0.59", "quadrupole_coupling_eQVzz/h_MHz": {"HSE06": -9.05, "DD-PBE0": -8.83, "r²SCAN": -8.36, "PBEsol": -7.13}, "η_in_HSE06": 0.12}, {"nucleus": "¹⁷O", "count": 1, "place_Å": "0.81 0.09 0.73", "from_the_nearest_atom_with_the_most_spin_Å": 2.17, "neighbours": "1 Ti at 1.86 Å, 1 Zr at 2.14 Å and 1 Ca at 2.56 Å", "spin_on_each_atom": {"HSE06": 0.392, "DD-PBE0": 0.391, "r²SCAN": 0.381, "PBEsol": 0.367}, "spin_in_its_sphere_in_HSE06": {"s": 0.009, "p": 0.335}, "isotropic_a_MHz": {"HSE06": -50.8, "DD-PBE0": -46.9, "r²SCAN": -67.4, "PBEsol": -33.2}, "core's_part_of_a_in_HSE06_MHz": 55.0, "axial_b_MHz": {"HSE06": -62.5, "DD-PBE0": -62.2, "r²SCAN": -60.3, "PBEsol": -55.7}, "principal_values_in_HSE06_MHz": [-176, 12.7, 10.7], "axis_of_b_in_HSE06": "0.92 -0.01 0.38", "quadrupole_coupling_eQVzz/h_MHz": {"HSE06": -6.0, "DD-PBE0": -5.99, "r²SCAN": -5.68, "PBEsol": -5.4}, "η_in_HSE06": 0.54}, {"nucleus": "⁹¹Zr", "count": 1, "place_Å": "1.01 1.04 2.64", "from_the_nearest_atom_with_the_most_spin_Å": 2.19, "neighbours": "7 O at 1.99 to 2.35 Å", "spin_on_each_atom": {"HSE06": -0.016, "DD-PBE0": -0.015, "r²SCAN": -0.015, "PBEsol": -0.011}, "spin_in_its_sphere_in_HSE06": {"s": -0.003, "p": -0.001, "d": -0.012}, "isotropic_a_MHz": {"HSE06": 13.1, "DD-PBE0": 12.2, "r²SCAN": 10.9, "PBEsol": 8.85}, "axial_b_MHz": {"HSE06": -0.62, "DD-PBE0": -0.6, "r²SCAN": -0.61, "PBEsol": -0.6}, "principal_values_in_HSE06_MHz": [14.0, 13.6, 11.9], "axis_of_b_in_HSE06": "0.06 -0.50 0.86", "quadrupole_coupling_eQVzz/h_MHz": {"HSE06": -39.7, "DD-PBE0": -39.7, "r²SCAN": -39.1, "PBEsol": -39.5}, "η_in_HSE06": 0.37}, {"nucleus": "¹⁷O", "count": 1, "place_Å": "4.95 -0.47 3.26", "from_the_nearest_atom_with_the_most_spin_Å": 2.74, "neighbours": "3 Zr at 2.06 to 2.15 Å", "spin_on_each_atom": {"HSE06": 0.019, "DD-PBE0": 0.02, "r²SCAN": 0.025, "PBEsol": 0.03}, "spin_in_its_sphere_in_HSE06": {"s": 0.001, "p": 0.017}, "isotropic_a_MHz": {"HSE06": -4.04, "DD-PBE0": -3.83, "r²SCAN": -5.25, "PBEsol": -2.77}, "core's_part_of_a_in_HSE06_MHz": 2.75, "axial_b_MHz": {"HSE06": -3.51, "DD-PBE0": -3.64, "r²SCAN": -4.36, "PBEsol": -4.93}, "principal_values_in_HSE06_MHz": [-11.1, -0.6, -0.47], "axis_of_b_in_HSE06": "0.74 -0.45 0.50", "quadrupole_coupling_eQVzz/h_MHz": {"HSE06": -0.6, "DD-PBE0": -0.56, "r²SCAN": -0.43, "PBEsol": -0.38}, "η_in_HSE06": 0.74}, {"nucleus": "¹⁷O", "count": 1, "place_Å": "4.48 2.16 2.19", "from_the_nearest_atom_with_the_most_spin_Å": 2.76, "neighbours": "3 Zr at 2.05 to 2.18 Å", "spin_on_each_atom": {"HSE06": 0.016, "DD-PBE0": 0.017, "r²SCAN": 0.021, "PBEsol": 0.026}, "spin_in_its_sphere_in_HSE06": {"p": 0.014}, "isotropic_a_MHz": {"HSE06": -2.55, "DD-PBE0": -2.41, "r²SCAN": -3.62, "PBEsol": -1.86}, "core's_part_of_a_in_HSE06_MHz": 2.31, "axial_b_MHz": {"HSE06": -2.97, "DD-PBE0": -3.09, "r²SCAN": -3.76, "PBEsol": -4.25}, "principal_values_in_HSE06_MHz": [-8.5, 0.45, 0.39], "axis_of_b_in_HSE06": "0.63 0.77 0.00", "quadrupole_coupling_eQVzz/h_MHz": {"HSE06": -0.64, "DD-PBE0": -0.61, "r²SCAN": -0.5, "PBEsol": -0.49}, "η_in_HSE06": 0.63}, {"nucleus": "⁹¹Zr", "count": 1, "place_Å": "3.66 1.46 0.29", "from_the_nearest_atom_with_the_most_spin_Å": 2.2, "neighbours": "7 O at 2.05 to 2.22 Å", "spin_on_each_atom": {"HSE06": -0.006, "DD-PBE0": -0.006, "r²SCAN": -0.006, "PBEsol": -0.005}, "spin_in_its_sphere_in_HSE06": {"s": -0.001, "p": -0.001, "d": -0.004}, "isotropic_a_MHz": {"HSE06": 6.89, "DD-PBE0": 6.17, "r²SCAN": 6.37, "PBEsol": 5.65}, "axial_b_MHz": {"HSE06": 0.36, "DD-PBE0": 0.33, "r²SCAN": 0.37, "PBEsol": 0.26}, "principal_values_in_HSE06_MHz": [7.62, 6.6, 6.46], "axis_of_b_in_HSE06": "0.43 0.78 -0.46", "quadrupole_coupling_eQVzz/h_MHz": {"HSE06": -22.9, "DD-PBE0": -22.9, "r²SCAN": -22.9, "PBEsol": -22.7}, "η_in_HSE06": 0.56}], "agreement_between_methods": {"about": "Each is against HSE06. The overlap is 1 − Σ|s − s′|/Σ(|s| + |s′|) over all atoms, and is 1 where their spins are the same. The counts and the mean are over the shells above that have a principal value of 5 MHz or more in HSE06, and the mean is of the changes' sizes, in the principal value whose axis lies nearest to that of HSE06's largest. DD-PBE0 has nearly HSE06's share of exact exchange in this host, so their agreement is little test.", "DD-PBE0": {"overlap_of_the_atoms'_spins": 0.99, "shells_with_the_same_sign_of_a": "6 of 6", "same_strongest_shell": true, "mean_change_in_the_largest_principal_value_percent": 4}, "r²SCAN": {"overlap_of_the_atoms'_spins": 0.96, "shells_with_the_same_sign_of_a": "6 of 6", "same_strongest_shell": true, "mean_change_in_the_largest_principal_value_percent": 16}, "PBEsol": {"overlap_of_the_atoms'_spins": 0.9, "shells_with_the_same_sign_of_a": "6 of 6", "same_strongest_shell": true, "mean_change_in_the_largest_principal_value_percent": 21}}, "host_crystal": {"space_group": "P2_1/c", "primitive_cell_Å": ["5.1534 0.0000 -0.0098", "0.0000 5.2249 0.0000", "-0.8617 0.0000 5.2606"], "supercell_matrix": [[-1, -2, -1], [1, -2, 1], [-2, 1, 1]], "nearest_image_Å": 12.5}, "run_times": ["a rough start in PBEsol or PBEsol+U, an HSE06 relaxation, and the couplings in HSE06 and then in the three other methods, in VASP (144 atoms): 9,841 s on 16 vCPUs (AMD EPYC)."]}